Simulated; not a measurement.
{"formula": "Au2AgIn", "space_group": "Pmmn", "property": "Bader charges", "method": {"name": "r²SCAN, with Bader's analysis of the density", "program": "our DFT code", "known_error": "In our tests on over 100 crystals, our DFT code's and VASP's mean charges of an element differed by 0.01 e in the median, and by about 0.3 e at most, in perchlorates, where our DFT code's match a calculation with all the electrons."}, "notes": ["A Bader charge is not an oxidation state: in a salt it's usually smaller, and in an alloy it also counts how the atoms share the space.", "Our own script averages the atoms' charges, and gives any maximum of the density on a bond between two like atoms of a non-metal or metalloid to those atoms.", "Electrons between the atoms, as in an electride, count as an atom's unless the density has a maximum there.", "The values leave out spin–orbit coupling."], "structure": {"origin_choice": 2, "cell": {"a": 4.771, "b": 6.235, "c": 4.944}, "sites": [["Au", "4e", 0.25, 0.0016, 0.1851], ["Ag", "2a", 0.25, 0.25, 0.6856], ["In", "2b", 0.25, 0.75, 0.6899]], "relaxed_in": "r²SCAN", "starting_structure": "a calculated one from the Alexandria database"}, "values": {"mean_charges_e": {"Au": -0.48, "Ag": 0.13, "In": 0.82}, "mean_basin_volumes_Å3": {"Au": 20.5, "Ag": 16.4, "In": 16.1}}, "ground_state": {"method": "r²SCAN", "program": "our DFT code", "energy_above_hull_meV_per_atom": 20, "magnetic_order": "none"}, "run_times": {"this_property": ["Our DFT code, r²SCAN single point with Bader charges (8 atoms, 588 k-points): 31 s on 4 vCPUs (AMD EPYC)."]}}